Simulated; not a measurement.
{"formula": "C6H16Cl2CuN8O2S2", "space_group": "P2_1/c", "property": "band gap", "method": {"name": "HSE06, without phonons or spin–orbit coupling", "program": "dft", "known_error": "In our tests on nine magnetic oxides of copper, HSE06's gap was always wider than the measured one, by 1.4 eV on average."}, "notes": ["The least direct gap is taken within one spin.", "HSE06's band edges were sought on its k-mesh, at points where the ground state's bands lie at or near their edges, and where its own levels pointed to a narrower gap. So a place that symmetry doesn't fix is usually taken from those bands, and is only rough.", "Excitations within a partly filled d shell can absorb light far below this gap.", "Coordinates of k are in the reciprocal axes of the conventional cell.", "The remaining notes are on the crystal's structure and ground state.", "r²SCAN+rVV10 can choose the wrong magnetic order, or give one to a crystal that really has none."], "caution": "The crystal's structure or ground state is in some doubt; see the notes after the results.", "values": {"band_gap_eV": 2.66, "gap_type": "indirect, but nearly direct", "valence_top_at": "zone-boundary point k = (0.5, 0, 0)", "conduction_bottom_at": "near k = (0.07, 0, −0.32)", "least_direct_gap_eV": 2.68, "least_direct_gap_at": "zone-boundary point k = (0.5, 0, 0)", "sizes_of_the_largest_moments_within_atomic_spheres_μB": {"Cu": 0.65}}, "structure": {"cell": {"a": 9.289, "b": 9.827, "c": 8.315, "beta": 92.2}, "sites": [["Cu", "2a", 0, 0, 0], ["C", "4e", 0.2974, 0.0866, 0.9488], ["C", "4e", 0.3043, 0.0726, 0.5122], ["C", "4e", 0.3324, 0.09, 0.6859], ["O", "4e", 0.354, 0.6971, 0.3773], ["N", "4e", 0.0899, 0.0241, 0.7815], ["N", "4e", 0.2324, 0.0696, 0.8005], ["N", "4e", 0.4318, 0.1226, 0.9185], ["N", "4e", 0.4548, 0.1241, 0.7571], ["H", "4e", 0.0329, 0.0952, 0.7128], ["H", "4e", 0.0891, 0.566, 0.2162], ["H", "4e", 0.2155, 0.138, 0.4702], ["H", "4e", 0.2714, 0.5322, 0.9863], ["H", "4e", 0.2631, 0.7282, 0.4212], ["H", "4e", 0.401, 0.0962, 0.4479], ["H", "4e", 0.3959, 0.7258, 0.8212], ["H", "4e", 0.5171, 0.1492, 1], ["S", "4e", 0.2187, 0.0589, 0.1248], ["Cl", "4e", 0.0613, 0.7131, 0.012]], "relaxed_in": "r²SCAN+rVV10", "starting_structure": "a measured one from the Crystallography Open Database"}, "ground_state": {"method": "r²SCAN+rVV10", "program": "dft", "energy_above_hull_meV_per_atom": 212, "band_gap_eV": 1.28, "magnetic_order": "ferromagnetic", "kind_of_order_is_decided_in_this_method": false}, "notes_on_the_results": {"notes": ["Both edges belong to the minority spin.", "The remaining notes are on the crystal's structure and ground state.", "The magnetic order is undecided, since the lowest states are too close to rank with confidence."]}, "run_times": {"this_property": ["HSE06 single point with band energies (74 atoms, 12 k-points, bands at 7 k-points, spin-polarised): 2.0 min on 32 vCPUs (Intel Xeon)."]}}